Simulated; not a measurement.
{"series": "Guests making the same hops into vacancies of amorphous Pd₈₀Si₂₀: hop 2, between sites of Pd", "what_changes": "the guest", "about": "These values are gathered from the members' own records, and the series may have further members that aren't given here. A pair of members is compared in the methods that have both. The methods disagree on it if two put it in opposite orders, each by more than any stated margin, and it's otherwise too close to tell if one is within that margin. Signs are counted likewise. A percentage is null where the mean size is within the margin. Agreement between methods doesn't show that they're right.", "quantities": [{"quantity": "the energy of putting the guest on that site, against both elements, in eV", "methods_and_checks": ["Plane-wave PAW DFT, on paths that a learned potential proposed, in cells of 100 to 120 atoms that learned potentials quenched. The other methods are single points on them, and PBEsol's and RPBE's are scaled to their own volumes. This missed its check. In 16 cases in Pd–Cu–Si and Fe–Ni–B glasses, changes between guests in the main method's mean activation over the host's own atom were set against those in measured activation energies of diffusion (as tabulated by Faupel et al., Rev. Mod. Phys., 2003). They were off by a mean of 0.92 eV, or 105% of their measured size, and 20 of the 45 over 0.3 eV had the right sign. No barrier, binding, substitution energy or vacancy's energy was checked by itself. Sites differ, and one guest's barriers in one host scatter by a median 60% of their mean."], "members": [{"member": "Be", "r²SCAN": 0.1, "RPBE": 0.02}, {"member": "B", "note": "With no vacancy beside it, the guest slid 1.5 Å off the site.", "r²SCAN": 1.21, "PBEsol": 1.36, "RPBE": 1.11}, {"member": "Na", "r²SCAN": 0.25, "PBEsol": 0.47, "RPBE": 0.32}, {"member": "Mg", "r²SCAN": -1.07, "PBEsol": -1.1, "RPBE": -1.09}, {"member": "Al", "r²SCAN": -1.24, "PBEsol": -1.33, "RPBE": -1.25}, {"member": "Si", "r²SCAN": -0.4, "PBEsol": -0.69, "RPBE": -0.49}, {"member": "K", "r²SCAN": 1.74, "PBEsol": 1.96, "RPBE": 1.87}, {"member": "Ti", "r²SCAN": -1.28, "PBEsol": -1.38, "RPBE": -1.22}, {"member": "V", "r²SCAN": -0.05, "PBEsol": 0.14, "RPBE": 0.11}, {"member": "Cr"}, {"member": "Mn"}, {"member": "Fe"}, {"member": "Co"}, {"member": "Ni"}, {"member": "Cu", "r²SCAN": 0.31, "PBEsol": 0.32}, {"member": "Zn", "r²SCAN": -0.45, "PBEsol": -0.44, "RPBE": -0.44}, {"member": "Ga", "r²SCAN": -0.66, "PBEsol": -0.74, "RPBE": -0.67}, {"member": "Y", "r²SCAN": -2.13, "PBEsol": -2.17, "RPBE": -2.07}, {"member": "Zr", "r²SCAN": -1.94, "PBEsol": -2.02, "RPBE": -1.85}, {"member": "Nb", "r²SCAN": -0.27, "PBEsol": -0.48}, {"member": "Mo", "r²SCAN": 1.25, "PBEsol": 0.99, "RPBE": 1.14}, {"member": "Ru", "r²SCAN": 1.31, "PBEsol": 1.26, "RPBE": 1.25}, {"member": "Rh", "r²SCAN": 0.44, "PBEsol": 0.46, "RPBE": 0.43}, {"member": "Ag", "r²SCAN": 0.35, "PBEsol": 0.35, "RPBE": 0.36}, {"member": "In", "r²SCAN": -0.63, "PBEsol": -0.62, "RPBE": -0.48}, {"member": "Sn", "r²SCAN": -0.51, "PBEsol": -0.62, "RPBE": -0.5}, {"member": "Sb", "r²SCAN": -0.01, "PBEsol": -0.24, "RPBE": -0.09}, {"member": "La", "r²SCAN": -1.61, "PBEsol": -1.59, "RPBE": -1.62}, {"member": "Hf", "r²SCAN": -1.99, "PBEsol": -2.06, "RPBE": -1.9}, {"member": "Ta", "r²SCAN": -0.42, "PBEsol": -0.63, "RPBE": -0.46}, {"member": "W", "r²SCAN": 1.48, "PBEsol": 1.12, "RPBE": 1.3}, {"member": "Re", "r²SCAN": 1.93, "PBEsol": 1.72, "RPBE": 1.83}, {"member": "Ir", "r²SCAN": 0.91, "PBEsol": 0.9, "RPBE": 0.9}, {"member": "Pt", "r²SCAN": 0.05, "PBEsol": 0.1, "RPBE": 0.08}, {"member": "Au", "r²SCAN": 0.25, "PBEsol": 0.25, "RPBE": 0.25}, {"member": "Bi", "r²SCAN": 0.6, "PBEsol": 0.37, "RPBE": 0.45}]}, {"quantity": "the guest's binding to the vacancy, positive where they attract, in eV", "methods_and_checks": ["Plane-wave PAW DFT, on paths that a learned potential proposed, in cells of 100 to 120 atoms that learned potentials quenched. The other methods are single points on them, and PBEsol's and RPBE's are scaled to their own volumes. This missed its check. In 16 cases in Pd–Cu–Si and Fe–Ni–B glasses, changes between guests in the main method's mean activation over the host's own atom were set against those in measured activation energies of diffusion (as tabulated by Faupel et al., Rev. Mod. Phys., 2003). They were off by a mean of 0.92 eV, or 105% of their measured size, and 20 of the 45 over 0.3 eV had the right sign. No barrier, binding, substitution energy or vacancy's energy was checked by itself. Sites differ, and one guest's barriers in one host scatter by a median 60% of their mean."], "members": [{"member": "Be", "note": "Beside the vacancy the guest led to an arrangement that is lower for the host's own atom too, and that gain would count as binding."}, {"member": "B", "note": "The vacancy didn't stay open beside this guest."}, {"member": "Na", "r²SCAN": 0.59, "PBEsol": 0.66, "RPBE": 0.56}, {"member": "Mg", "r²SCAN": 0.16, "PBEsol": 0.22, "RPBE": 0.12}, {"member": "Al", "note": "Its record lists a doubt.", "r²SCAN": -0.08, "PBEsol": -0.12, "RPBE": -0.09}, {"member": "Si", "note": "The vacancy didn't stay open beside this guest."}, {"member": "K", "note": "The guest's places with and without the vacancy are 1.3 Å apart, so the difference between two sites might count as binding."}, {"member": "Ti", "r²SCAN": -0.1, "PBEsol": -0.1, "RPBE": -0.13}, {"member": "V", "r²SCAN": -0.06, "PBEsol": -0.17, "RPBE": -0.14}, {"member": "Cr"}, {"member": "Mn"}, {"member": "Fe"}, {"member": "Co"}, {"member": "Ni"}, {"member": "Cu", "r²SCAN": -0.05, "PBEsol": -0.08}, {"member": "Zn", "note": "Its record lists a doubt.", "PBEsol": -0.06, "RPBE": -0.03}, {"member": "Ga", "note": "Its record lists a doubt.", "r²SCAN": 0.02, "PBEsol": -0.07}, {"member": "Y", "r²SCAN": 0.65, "PBEsol": 0.69, "RPBE": 0.54}, {"member": "Zr", "note": "Its record lists a doubt.", "r²SCAN": 0.17, "PBEsol": 0.18, "RPBE": 0.1}, {"member": "Nb", "note": "Its record lists a doubt.", "PBEsol": -0.09, "RPBE": -0.1}, {"member": "Mo", "note": "The vacancy didn't stay open beside this guest."}, {"member": "Ru", "note": "Its record lists a doubt.", "r²SCAN": -0.15, "PBEsol": -0.21, "RPBE": -0.18}, {"member": "Rh", "note": "Its record lists a doubt.", "r²SCAN": -0.12, "PBEsol": -0.13, "RPBE": -0.12}, {"member": "Ag", "r²SCAN": 0.16, "PBEsol": 0.16, "RPBE": 0.15}, {"member": "In", "note": "Its record lists a doubt.", "r²SCAN": 0.21, "PBEsol": 0.17, "RPBE": 0.22}, {"member": "Sn", "r²SCAN": 0.2, "PBEsol": 0.14, "RPBE": 0.21}, {"member": "Sb", "r²SCAN": 0.3, "PBEsol": 0.22, "RPBE": 0.29}, {"member": "La", "note": "The guest's places with and without the vacancy are 1.0 Å apart, so the difference between two sites might count as binding."}, {"member": "Hf", "r²SCAN": 0.07, "PBEsol": 0.09, "RPBE": 0.03}, {"member": "Ta", "r²SCAN": -0.15, "PBEsol": -0.17, "RPBE": -0.2}, {"member": "W", "r²SCAN": -0.24}, {"member": "Re", "note": "The vacancy didn't stay open beside this guest."}, {"member": "Ir", "note": "Its record lists a doubt.", "r²SCAN": -0.16, "PBEsol": -0.21, "RPBE": -0.15}, {"member": "Pt", "r²SCAN": -0.06, "PBEsol": -0.07, "RPBE": -0.06}, {"member": "Au", "r²SCAN": 0.1, "PBEsol": 0.09, "RPBE": 0.09}, {"member": "Bi", "r²SCAN": 0.54, "PBEsol": 0.51, "RPBE": 0.5}]}, {"quantity": "the hop's barrier, in eV", "methods_and_checks": ["Plane-wave PAW DFT, on paths that a learned potential proposed, in cells of 100 to 120 atoms that learned potentials quenched. The other methods are single points on them, and PBEsol's and RPBE's are scaled to their own volumes. This missed its check. In 16 cases in Pd–Cu–Si and Fe–Ni–B glasses, changes between guests in the main method's mean activation over the host's own atom were set against those in measured activation energies of diffusion (as tabulated by Faupel et al., Rev. Mod. Phys., 2003). They were off by a mean of 0.92 eV, or 105% of their measured size, and 20 of the 45 over 0.3 eV had the right sign. No barrier, binding, substitution energy or vacancy's energy was checked by itself. Sites differ, and one guest's barriers in one host scatter by a median 60% of their mean."], "members": [{"member": "Be", "note": "Its record lists a doubt.", "r²SCAN": 1.1, "PBEsol": 1.03, "RPBE": 1.16}, {"member": "B", "note": "Beside this guest, a host atom (Pd) moved into the vacancy, so the guest doesn't make this hop."}, {"member": "Na", "note": "From both sites the guest relaxed to within 1 Å of one place, so it makes no hop between them."}, {"member": "Mg", "note": "From both sites the guest relaxed to within 1 Å of one place, so it makes no hop between them."}, {"member": "Al", "note": "Its record lists a doubt.", "r²SCAN": 0.38, "PBEsol": 0.3, "RPBE": 0.34}, {"member": "Si", "note": "Beside this guest, a host atom (Pd) moved into the vacancy, so the guest doesn't make this hop."}, {"member": "K", "note": "From both sites the guest relaxed to within 1 Å of one place, so it makes no hop between them."}, {"member": "Ti", "r²SCAN": 0.51, "PBEsol": 0.49, "RPBE": 0.51}, {"member": "V", "note": "From both sites the guest relaxed to within 1 Å of one place, so it makes no hop between them."}, {"member": "Cr"}, {"member": "Mn"}, {"member": "Fe"}, {"member": "Co"}, {"member": "Ni"}, {"member": "Cu", "r²SCAN": 0.45, "PBEsol": 0.33, "RPBE": 0.43}, {"member": "Zn", "note": "Its record lists a doubt.", "r²SCAN": 0.23, "PBEsol": 0.23, "RPBE": 0.19}, {"member": "Ga", "note": "Its record lists a doubt.", "PBEsol": 0.18, "RPBE": 0.21}, {"member": "Y", "note": "From both sites the guest relaxed to within 1 Å of one place, so it makes no hop between them."}, {"member": "Zr", "note": "Its record lists a doubt.", "r²SCAN": 0.54, "PBEsol": 0.56, "RPBE": 0.55}, {"member": "Nb", "note": "Its record lists a doubt.", "r²SCAN": 0.51, "PBEsol": 0.58, "RPBE": 0.52}, {"member": "Mo", "note": "Beside this guest, a host atom (Si) moved into the vacancy, so the guest doesn't make this hop."}, {"member": "Ru", "note": "Its record lists a doubt.", "r²SCAN": 0.19, "PBEsol": 0.05, "RPBE": 0.17}, {"member": "Rh", "note": "Its record lists a doubt.", "r²SCAN": 0.16, "PBEsol": 0.03, "RPBE": 0.16}, {"member": "Pd", "r²SCAN": 0.32, "PBEsol": 0.11, "RPBE": 0.32}, {"member": "Ag", "r²SCAN": 0.24, "PBEsol": 0.24, "RPBE": 0.22}, {"member": "In", "note": "Its record lists a doubt.", "r²SCAN": 0.19, "PBEsol": 0.17, "RPBE": 0.17}, {"member": "Sn", "r²SCAN": 0.24, "PBEsol": 0.2, "RPBE": 0.2}, {"member": "Sb", "r²SCAN": 0.34, "RPBE": 0.31}, {"member": "La", "note": "From both sites the guest relaxed to within 1 Å of one place, so it makes no hop between them."}, {"member": "Hf", "r²SCAN": 0.66, "PBEsol": 0.64, "RPBE": 0.64}, {"member": "Ta", "r²SCAN": 0.74, "PBEsol": 0.73, "RPBE": 0.73}, {"member": "W", "r²SCAN": 0.6, "PBEsol": 0.59, "RPBE": 0.63}, {"member": "Re", "note": "Beside this guest, a host atom (Si) moved into the vacancy, so the guest doesn't make this hop."}, {"member": "Ir", "note": "Its record lists a doubt.", "r²SCAN": 0.2, "PBEsol": 0.06, "RPBE": 0.21}, {"member": "Pt", "r²SCAN": 0.33, "PBEsol": 0.1, "RPBE": 0.33}, {"member": "Au", "r²SCAN": 0.36, "PBEsol": 0.24, "RPBE": 0.33}, {"member": "Bi", "r²SCAN": 0.14, "PBEsol": 0.11, "RPBE": 0.13}]}, {"quantity": "the energy of forming the vacancy beside the guest and making the hop, over that for the host's own atom, in eV", "methods_and_checks": ["Plane-wave PAW DFT, on paths that a learned potential proposed, in cells of 100 to 120 atoms that learned potentials quenched. The other methods are single points on them, and PBEsol's and RPBE's are scaled to their own volumes. This missed its check. In 16 cases in Pd–Cu–Si and Fe–Ni–B glasses, changes between guests in the main method's mean activation over the host's own atom were set against those in measured activation energies of diffusion (as tabulated by Faupel et al., Rev. Mod. Phys., 2003). They were off by a mean of 0.92 eV, or 105% of their measured size, and 20 of the 45 over 0.3 eV had the right sign. No barrier, binding, substitution energy or vacancy's energy was checked by itself. Sites differ, and one guest's barriers in one host scatter by a median 60% of their mean."], "members": [{"member": "Be", "note": "Beside the vacancy the guest led to an arrangement that is lower for the host's own atom too, and that gain would count as binding."}, {"member": "B", "note": "Beside this guest, a host atom (Pd) moved into the vacancy, so the guest doesn't make this hop."}, {"member": "Na", "note": "From both sites the guest relaxed to within 1 Å of one place, so it makes no hop between them."}, {"member": "Mg", "note": "From both sites the guest relaxed to within 1 Å of one place, so it makes no hop between them."}, {"member": "Al", "note": "Its record lists a doubt.", "r²SCAN": 0.14, "PBEsol": 0.32, "RPBE": 0.11}, {"member": "Si", "note": "Beside this guest, a host atom (Pd) moved into the vacancy, so the guest doesn't make this hop."}, {"member": "K", "note": "From both sites the guest relaxed to within 1 Å of one place, so it makes no hop between them."}, {"member": "Ti", "r²SCAN": 0.29, "PBEsol": 0.49, "RPBE": 0.32}, {"member": "V", "note": "From both sites the guest relaxed to within 1 Å of one place, so it makes no hop between them."}, {"member": "Cr"}, {"member": "Mn"}, {"member": "Fe"}, {"member": "Co"}, {"member": "Ni"}, {"member": "Cu", "r²SCAN": 0.17, "PBEsol": 0.31, "RPBE": 0.15}, {"member": "Zn", "note": "Its record lists a doubt.", "r²SCAN": -0.05, "PBEsol": 0.18, "RPBE": -0.1}, {"member": "Ga", "note": "Its record lists a doubt.", "r²SCAN": -0.08, "PBEsol": 0.15, "RPBE": -0.15}, {"member": "Y", "note": "From both sites the guest relaxed to within 1 Å of one place, so it makes no hop between them."}, {"member": "Zr", "note": "Its record lists a doubt.", "r²SCAN": 0.05, "PBEsol": 0.27, "RPBE": 0.13}, {"member": "Nb", "note": "Its record lists a doubt.", "r²SCAN": 0.23, "PBEsol": 0.56, "RPBE": 0.3}, {"member": "Mo", "note": "Beside this guest, a host atom (Si) moved into the vacancy, so the guest doesn't make this hop."}, {"member": "Ru", "note": "Its record lists a doubt.", "r²SCAN": 0.02, "PBEsol": 0.15}, {"member": "Rh", "note": "Its record lists a doubt.", "PBEsol": 0.06}, {"member": "Ag", "r²SCAN": -0.24, "PBEsol": -0.03, "RPBE": -0.25}, {"member": "In", "note": "Its record lists a doubt.", "r²SCAN": -0.34, "PBEsol": -0.1, "RPBE": -0.37}, {"member": "Sn", "PBEsol": -0.05, "RPBE": -0.32}, {"member": "Sb", "r²SCAN": -0.29, "RPBE": -0.29}, {"member": "La", "note": "From both sites the guest relaxed to within 1 Å of one place, so it makes no hop between them."}, {"member": "Hf", "PBEsol": 0.44, "RPBE": 0.29}, {"member": "Ta", "r²SCAN": 0.57, "PBEsol": 0.8, "RPBE": 0.61}, {"member": "W", "r²SCAN": 0.51, "PBEsol": 0.75, "RPBE": 0.57}, {"member": "Re", "note": "Beside this guest, a host atom (Si) moved into the vacancy, so the guest doesn't make this hop."}, {"member": "Ir", "note": "Its record lists a doubt.", "PBEsol": 0.16}, {"member": "Pt", "r²SCAN": 0.06, "PBEsol": 0.07, "RPBE": 0.07}, {"member": "Au", "r²SCAN": -0.06, "RPBE": -0.08}, {"member": "Bi", "r²SCAN": -0.73, "PBEsol": -0.5, "RPBE": -0.69}]}]}